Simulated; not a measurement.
{"film": "amorphous In–Zn oxide (In:Zn = 2:1)", "defect": "an oxygen vacancy", "method": "Plane-wave PAW DFT in VASP 6.6.1, with the potentials In_d, Ga_d_GW, Zn, O and H, at 450 eV, in a periodic amorphous cell of about 72 metal atoms, made self-consistent at the one k-point (¼, ¼, ¼). Each run begins with a rough one in PBEsol, which in a charged cell gives a BRMIX warning, as it starts from neutral atoms. Every run is a single point at a structure that r²SCAN relaxed in our DFT code, in a cell that a learned potential had quenched. A defect's structure is a minimum from a search about one site. It needn't be the lowest there, nor its charge the stable one. The cell has one defect for about 100 O, and a uniform background cancels any charge. Its O are matched to the perfect film's by the least movement, which also names any vacant site, and a distance from the defect is from the nearest of that site and its H. r²SCAN and LAK are meta-GGAs, and HSE06 is a screened hybrid. A hyperfine coupling, as ESR or ENDOR sees it, is between the cell's one unpaired electron and a nucleus, with the atoms at rest, scalar relativity and no spin–orbit coupling. It has an isotropic (Fermi contact) part and a dipolar one, and its principal values include both. The core's polarisation is included for O, and left out for the metals. The nuclear g-factors are 5.586 for ¹H, −0.758 for ¹⁷O, 1.231 for ¹¹⁵In, 1.344 for ⁶⁹Ga and 0.350 for ⁶⁷Zn, from PySCF's table. An atom's spin is that within its own sphere, so the atoms' spins add up to less than one, and H's small sphere holds only about 37% of a neutral H atom's. The spread is the share of the atoms over which the spin lies, by the participation ratio of their spins' sizes. The pattern's standard deviation is that in field of all the ESR lines together, resolved splittings included, from the couplings of all the cell's In, Ga and H, taken as those isotopes, over all directions, at a g of 2 and in a much greater field. It isn't one line's width, and where one nucleus gives most of it, ESR may see separate lines. In, Ga and Zn count as bonded to O within 2.65, 2.35 and 2.5 Å, and to H within 2.45, 2.2 and 2.25, and H to O within 1.3.", "film's_making": "The film is modelled by 8 cubic, periodic and stoichiometric cells of 168 atoms, with no surface and no hydrogen of their own. A learned potential cooled each from a melt, at 30 K/ps from 1,900 to 700 K, at no pressure. Most compositions were cooled more slowly, but those like this one then tend to crystallise. r²SCAN relaxed the cells to zero pressure, though a cube keeps a shear stress of about 1 GPa, and aged them: it put a vacancy (neutral, and +2) or a proton at each O, or a hydride beside each metal atom, relaxed, undid that and relaxed again, and kept any form that was over 0.04 eV lower with no O–O or metal–metal bond. A wider search can still find lower ones. A sputtered or ALD film isn't made so, and its structure may differ.", "known_errors": "Such a form is almost never the stable one, and many sites have none. Of about 2,100, 99% lay over the mean of the two neighbouring charges in HSE06, and a neutral H atom by 1.7 to 3.2 eV. In eight small radicals in r²SCAN, each element's largest principal values were on average within 3% of those of PySCF with all electrons. In another, whose spin lies in a p orbital of O, r²SCAN's isotropic part there was 50% too large, and HSE06's 4%. At a Zn with spin in its d shell, the core's term that is left out can exceed the isotropic coupling. In six defects' cells in r²SCAN, four k-points moved the largest isotropic coupling by at most 3%, though in three the gap closed, so a larger cell, which wasn't tried, might not hold the electron so. LAK's and HSE06's values are at r²SCAN's structure, and would differ at their own. No second code has repeated a film.", "lab_check": "Against the largest principal values at ten nuclei, of interstitial Zn in ZnSe, H in CaF₂, muonium in MgO and the radicals ZnH, GaO and InO, HSE06's median miss was 5%, with eight within 30%, which passes our bars of 15% and three quarters. r²SCAN's was 5%, and LAK's 6%. But the only Ga and In among them, in GaO and InO, were 46 and 68% too small in HSE06, 30 and 44% in r²SCAN, and 10 and 12% in LAK. We found no measured coupling of a vacancy, or in a film.", "series": "Hyperfine couplings: oxygen vacancies in amorphous In–Zn oxide (In:Zn = 2:1)", "cell": {"name": "cell 6, site 154", "atoms_with_no_defect": "In48 Zn24 O96", "side_Å": 13.01, "film's_density_g/cm³": 6.48}, "charge": "+1", "metals_about_the_vacant_site_in_the_perfect_film": "In3", "atoms_within_4_Å_of_the_defect_or_described_below,_by_their_numbers_in_this_cell,_xyz_in_Å": "the vacant site: 0.00 0.00 0.00; In 2: 0.42 -0.60 -1.69; In 32: -1.30 1.81 -0.54; O 90: -2.61 0.50 0.71; O 164: 2.16 1.00 -1.44; O 159: -0.56 2.36 1.41; O 81: -1.24 -1.92 -1.94; O 92: -0.89 -2.50 1.43; O 108: 2.03 -1.94 -1.96; O 74: 2.88 -1.17 1.44; In 33: -2.66 -1.52 1.56; O 151: -2.16 1.11 -2.48; O 146: -0.12 3.13 -1.61; O 122: 0.34 0.38 -3.50; In 46: -0.82 -3.43 -0.44; O 73: 0.16 -0.89 3.53; In 24: -3.12 -0.71 -1.95; In 28: -2.18 1.61 2.64; Zn 61: 3.33 -0.46 -1.93; In 6: 2.18 -0.45 3.26; In 7: 2.87 -2.73 0.06; In 3: -2.15 -3.58 -3.46; In 17: 3.46 2.52 -0.68", "about_this_form": ["In r²SCAN this form's highest filled level lies over the conduction edge or within 0.6 eV of it, so in a larger cell the band may take its electrons."], "electrons": "one more than O²⁻, OH⁻, H⁻ and H₂ need", "spin's_spread": {"r²SCAN": 0.055, "LAK": 0.05, "HSE06": 0.042}, "atom_with_the_most_spin_in_its_sphere": {"r²SCAN": "In 2", "LAK": "In 2", "HSE06": "In 2"}, "nuclei,_which_are_any_H_and_the_atoms_with_the_most_spin_or_contact_density": [{"nucleus": "¹¹⁵In of atom 2", "neighbours": "O at 2.06, 2.12, 2.14 and 2.38 Å; nearest metal Zn at 2.93 Å", "from_the_defect_Å": 1.84, "in_the_perfect_film": "O at 2.03, 2.04, 2.08, 2.11 and 2.64 Å; nearest metal Zn at 2.92 Å", "moved_from_there_Å": 0.25, "spin_in_s,_p_and_d": {"r²SCAN": "0.113 0.073 0.003", "LAK": "0.124 0.083 -0.001", "HSE06": "0.136 0.075 0.005"}, "isotropic_coupling_MHz": {"r²SCAN": 3512, "LAK": 3679, "HSE06": 3843}, "principal_values_MHz": {"r²SCAN": [3437, 3441, 3657], "LAK": [3593, 3602, 3841], "HSE06": [3760, 3766, 4003]}}, {"nucleus": "¹⁷O of atom 81", "neighbours_(and_how_many_O_each_metal_has)": "In at 2.14 Å (4 O), In at 2.16 Å (5 O), In at 2.24 Å (5 O), In at 2.43 Å (6 O)", "from_the_defect_Å": 3.0, "in_the_perfect_film": "In at 2.11 Å (5 O), In at 2.18 Å (5 O), In at 2.25 Å (5 O), In at 2.32 Å (6 O)", "moved_from_there_Å": 0.1, "spin_in_s,_p_and_d": {"r²SCAN": "0.007 0.060 0.000", "LAK": "0.007 0.064 0.000", "HSE06": "0.008 0.061 0.000"}, "isotropic_coupling_MHz": {"r²SCAN": -60.1, "LAK": -62.2, "HSE06": -65.1}, "principal_values_MHz": {"r²SCAN": [-48.4, -48.6, -83.2], "LAK": [-50.8, -51.1, -84.8], "HSE06": [-52.6, -53.0, -89.5]}}, {"nucleus": "¹¹⁵In of atom 32", "neighbours": "O at 2.07, 2.13, 2.15, 2.23 and 2.24 Å; nearest metal Zn at 3.03 Å", "from_the_defect_Å": 2.29, "in_the_perfect_film": "O at 2.10, 2.15, 2.16, 2.17, 2.24 and 2.28 Å; nearest metal Zn at 3.03 Å", "moved_from_there_Å": 0.18, "spin_in_s,_p_and_d": {"r²SCAN": "0.022 0.024 0.010", "LAK": "0.022 0.026 0.011", "HSE06": "0.026 0.026 0.011"}, "isotropic_coupling_MHz": {"r²SCAN": 636, "LAK": 594, "HSE06": 712}, "principal_values_MHz": {"r²SCAN": [603, 606, 699], "LAK": [557, 560, 666], "HSE06": [675, 678, 783]}}, {"nucleus": "¹⁷O of atom 164", "neighbours_(and_how_many_O_each_metal_has)": "Zn at 1.94 Å (4 O), In at 2.14 Å (6 O), In at 2.23 Å (6 O), In at 2.38 Å (4 O)", "from_the_defect_Å": 2.79, "in_the_perfect_film": "Zn at 1.91 Å (4 O), In at 2.09 Å (6 O), In at 2.18 Å (6 O), In at 2.64 Å (5 O)", "moved_from_there_Å": 0.18, "spin_in_s,_p_and_d": {"r²SCAN": "0.007 0.045 0.000", "LAK": "0.007 0.051 0.000", "HSE06": "0.007 0.044 0.000"}, "isotropic_coupling_MHz": {"r²SCAN": -60.8, "LAK": -65.3, "HSE06": -64.5}, "principal_values_MHz": {"r²SCAN": [-52.0, -52.1, -78.1], "LAK": [-56.1, -56.4, -83.4], "HSE06": [-55.6, -55.8, -82.0]}}, {"nucleus": "¹¹⁵In of atom 3", "neighbours": "O at 2.07, 2.08, 2.23, 2.25, 2.43 and 2.59 Å; nearest metal In at 3.29 Å", "from_the_defect_Å": 5.42, "in_the_perfect_film": "O at 2.08, 2.09, 2.26, 2.26, 2.32 and 2.51 Å; nearest metal In at 3.26 Å", "moved_from_there_Å": 0.06, "spin_in_s,_p_and_d": {"r²SCAN": "0.004 0.003 0.001", "LAK": "0.003 0.003 0.001", "HSE06": "0.003 0.003 0.001"}, "isotropic_coupling_MHz": {"r²SCAN": 108, "LAK": 87, "HSE06": 94}, "principal_values_MHz": {"r²SCAN": [104, 105, 115], "LAK": [83, 84, 95], "HSE06": [90, 90, 101]}}, {"nucleus": "¹¹⁵In of atom 17", "neighbours": "O at 2.14, 2.14, 2.19, 2.19, 2.20 and 2.31 Å; nearest metal Zn at 3.03 Å", "from_the_defect_Å": 4.34, "in_the_perfect_film": "O at 2.09, 2.14, 2.16, 2.21, 2.22 and 2.30 Å; nearest metal Zn at 2.98 Å", "moved_from_there_Å": 0.08, "spin_in_s,_p_and_d": {"r²SCAN": "0.003 0.002 0.001", "LAK": "0.003 0.002 0.001", "HSE06": "0.004 0.002 0.001"}, "isotropic_coupling_MHz": {"r²SCAN": 103, "LAK": 86, "HSE06": 103}, "principal_values_MHz": {"r²SCAN": [100, 100, 109], "LAK": [83, 83, 92], "HSE06": [99, 100, 109]}}], "ESR_pattern's_standard_deviation_mT": {"whole": {"r²SCAN": 367.2, "LAK": 383.0, "HSE06": 401.8}, "without_the_nucleus_that_adds_most": {"r²SCAN": 69.7, "LAK": 64.0, "HSE06": 76.2}}, "run_times": ["r²SCAN single point with spin, and hyperfine couplings, in VASP (167 atoms): 1,731 s on 16 vCPUs (Intel Xeon).", "LAK single point with spin, and hyperfine couplings, in VASP (167 atoms): 2,401 s on 16 vCPUs (AMD EPYC).", "HSE06 single point with spin, and hyperfine couplings, in VASP (167 atoms): 2,840 s on 32 vCPUs (AMD EPYC)."]}